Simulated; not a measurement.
{"formula": "CrAsTe", "space_group": "Pca2_1", "property": "magnetocrystalline anisotropy and orbital moments", "method": {"name": "r²SCAN with spin–orbit coupling, in the projected form, by second variation, without the spins' canting", "program": "dft", "known_error": "On insulators with first-row d³ or high-spin d⁵ ions in our tests, it missed the measured anisotropy by up to 0.35 meV per magnetic atom. On eight of those in the DFT code, second variation missed by up to 0.13 meV, which was half of that crystal's measured value, and gave the wrong sign for one with a tiny anisotropy. r²SCAN has no unique form for spins that can tilt. On 60 random magnets with small cells, in the DFT code but with older PAW data and coarser k-meshes, the spin–orbit part in its multicollinear form, which we trust less, differed from the projected form's by a median of 21%, and had the other sign for 6."}, "notes": ["The anisotropy is for 0 K, and includes the dipolar energy. We haven't tested the orbital moments against measurements.", "The remaining notes are on the crystal's structure and ground state.", "r²SCAN can choose the wrong magnetic order, or give one to a crystal that really has none."], "caution": "Some of these results are doubtful; see the notes after them.", "values": {"anisotropy_constant_MJ_per_m3": 0.057, "anisotropy_energy_meV_per_magnetic_atom": 0.023, "easy_axis": "c", "hard_axis": "b", "direction_is_clear_of_the_known_error": false, "spin_magnetisation_T": 0.53, "orbital_moments_μB": {"spins along c": {"Cr": -0.009, "As": 0.002, "Te": 0.005}, "spins along a": {"Cr": -0.009, "As": 0.002, "Te": 0.005}}}, "structure": {"cell": {"a": 6.395, "b": 6.403, "c": 6.397}, "sites": [["Cr", "4a", 0.0135, 0.2297, 0], ["As", "4a", 0.122, 0.1236, 0.3723], ["Te", "4a", 0.1136, 0.6401, 0.1087]], "relaxed_in": "r²SCAN", "starting_structure": "a calculated one from the Alexandria database"}, "ground_state": {"method": "r²SCAN", "program": "dft", "energy_above_hull_meV_per_atom": 6, "magnetic_order": "ferromagnetic"}, "notes_on_the_results": {"notes": ["Spin–orbit coupling is added to the collinear state by second variation. In r²SCAN the spin moments within atomic spheres are Cr 2.98, As −0.16, Te −0.08 μB. Without spin–orbit coupling, and on a rough k-mesh, the gap is about 0.8 eV.", "The easiest direction comes out as c. Spins along a cost 0.0232 meV per magnetic atom more, and along b, the hardest, 0.0350. The barrier between the first two is K = 0.057 MJ/m³, to within about 0.005 from the k-points and their smearing. K is less than semilocal functionals usually miss by in an insulator, so which direction is easier isn't settled.", "In meV per magnetic atom, the energy along a less that along c is made of +0.0233 from spin–orbit coupling in second variation and +0.0000 from the dipolar fields between the atoms (without a sample's shape). Half the change in each element's spin–orbit energy is Cr +0.0025, As −0.0078, Te +0.0302. That splits what two elements cause together equally between them, and would add up to the first part if second order were exact.", "Orbital moments are means over a site's atoms, projected on orthogonalised (Löwdin) atomic orbitals, in second variation, and positive where parallel to the atom's spin.", "The anisotropy field 2|K|/M would be 0.268 T and the hardness 0.50, but no field, magnetic hardness or energy product is given as a value, since K's sign isn't settled.", "The dipolar part is summed over the spin density of the run without spin–orbit coupling. It leaves out each atom's field on itself, taking an atom to be all the points that lie nearest to it. With touching spheres as the atoms, it would be −0.0002 meV per magnetic atom, in place of +0.0000.", "In its projected form, r²SCAN sees the spin density only along the direction that is being tested, so a tilt of the spins away from that direction has no exchange field. Symmetry lets the spins cant when they lie along some of these directions. The projected form leaves out the energy of that canting, which can exceed the whole anisotropy, and reverse its sign. Second variation in the multicollinear form, which includes canting but can also give an ion a false anisotropy, above all one of spin ½, would make the whole energy along a less that along c +0.0340 meV per magnetic atom, in place of +0.0232.", "The finest k-mesh has 1,458 points, with a smearing of 0.05 eV. The directions are compared by their free energies at that smearing. The PAW data and the cutoff, of 528 eV, are the defaults of the DFT code.", "The remaining notes are on the crystal's structure and ground state.", "Without a U, the gap in r²SCAN of a compound with moments on an open d shell can be several times too narrow."]}, "run_times": {"this_property": ["r²SCAN single point (12 atoms, 54 k-points, spin-polarised): 24 s on 4 vCPUs (Intel Xeon).", "NumPy and SciPy, dipolar sum over the spin density: 7 s on 4 vCPUs (Intel Xeon).", "r²SCAN single point with force-theorem magnetic anisotropy, continued from the converged state, 3 runs (12 atoms, 54 k-points, spin-polarised): from 3.5 min (432-point k-mesh for the non-self-consistent bands) to 6.4 min (1,458-point k-mesh for the non-self-consistent bands) on 4 vCPUs (Intel Xeon), summing to 15 min.", "Together these used 61 vCPU-minutes."]}}